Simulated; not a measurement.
{"series": "Ions by the loss of OMe from MO(OMe)3, in the gas", "what_changes": "the central atom, M", "about": "These values are gathered from the members' own records, and the series may have further members that aren't given here. A pair of members is compared in the methods that have both. The methods disagree on it if two put it in opposite orders, each by more than any stated margin, and it's otherwise too close to tell if one is within that margin. Signs are counted likewise. A percentage is null where the mean size is within the margin. Agreement between methods doesn't show that they're right.", "quantities": [{"quantity": "the threshold at 0 K of dissociative attachment, with the electron on what is lost, in eV", "methods_and_checks": ["A threshold is the least energy that an electron has to bring for the parts at rest, with no barrier or resonance calculated, and a negative one means that the step gives out energy. Single points in PySCF, in a triple-zeta basis with diffuse functions (quadruple zeta for CCSD(T)), on ωB97X-D3(BJ) structures, with a shared spin–orbit shift and, unless the value is vertical, zero-point energy. A member may never have been made. Each ion has the lowest form that any start reached. Other isomers weren't searched for, and may lie lower. Thresholds of attachment aren't checked against measurements."], "members": [{"member": "e⁻ + VO(OMe)3 → VO(OMe)2 + OCH3⁻", "ωB97M-V": 1.94, "PBE0-D3(BJ)": 2.07, "r²SCAN-D4": 2.42, "B2GP-PLYP-D3(BJ)": 2.59}, {"member": "e⁻ + NbO(OMe)3 → NbO(OMe)2 + OCH3⁻", "ωB97M-V": 3.06, "PBE0-D3(BJ)": 3.06, "r²SCAN-D4": 3.09, "B2GP-PLYP-D3(BJ)": 3.19}, {"member": "e⁻ + TaO(OMe)3 → TaO(OMe)2 + OCH3⁻", "ωB97M-V": 3.46, "PBE0-D3(BJ)": 3.42, "r²SCAN-D4": 3.42, "B2GP-PLYP-D3(BJ)": 3.55}], "agreement": {"margin": 0.05, "all methods": {"on_each_member's_sign": {"agree": 3, "disagree": 0}, "on_each_pair's_order": {"agree": 3, "disagree": 0}}, "PBE0-D3(BJ) against ωB97M-V": {"on_each_member's_sign": {"agree": 3, "disagree": 0}, "on_each_pair's_order": {"agree": 3, "disagree": 0}, "mean_difference": 0.03, "mean_absolute_difference_as_percent_of_the_mean_size": 2.0, "mean_absolute_difference_in_changes_between_members_as_percent_of_their_mean_size": 11.2}, "r²SCAN-D4 against ωB97M-V": {"on_each_member's_sign": {"agree": 3, "disagree": 0}, "on_each_pair's_order": {"agree": 3, "disagree": 0}, "mean_difference": 0.157, "mean_absolute_difference_as_percent_of_the_mean_size": 6.5, "mean_absolute_difference_in_changes_between_members_as_percent_of_their_mean_size": 34.2}, "B2GP-PLYP-D3(BJ) against ωB97M-V": {"on_each_member's_sign": {"agree": 3, "disagree": 0}, "on_each_pair's_order": {"agree": 3, "disagree": 0}, "mean_difference": 0.29, "mean_absolute_difference_as_percent_of_the_mean_size": 10.3, "mean_absolute_difference_in_changes_between_members_as_percent_of_their_mean_size": 36.8}}}, {"quantity": "the threshold at 0 K of dissociative ionisation, in eV", "methods_and_checks": ["A threshold is the least energy that an electron has to bring for the parts at rest, with no barrier or resonance calculated, and a negative one means that the step gives out energy. Single points in PySCF, in a triple-zeta basis with diffuse functions (quadruple zeta for CCSD(T)), on ωB97X-D3(BJ) structures, with a shared spin–orbit shift and, unless the value is vertical, zero-point energy. A member may never have been made. Each ion has the lowest form that any start reached. Other isomers weren't searched for, and may lie lower. The check that follows covers only the members that are marked as within it. On 16 measured thresholds of dissociative ionisation (of halomethanes, three hydrides and three carbonyls), ωB97M-V is off by a mean of 0.25 eV (2.1%), which passes the limit of 3% that was set beforehand, as do its trends."], "members": [{"member": "e⁻ + VO(OMe)3 → VO(OMe)2⁺ + OCH3 + 2 e⁻", "ωB97M-V": 11.67, "PBE0-D3(BJ)": 11.57, "r²SCAN-D4": 11.58, "B2GP-PLYP-D3(BJ)": 11.53}, {"member": "e⁻ + NbO(OMe)3 → NbO(OMe)2⁺ + OCH3 + 2 e⁻", "ωB97M-V": 11.68, "PBE0-D3(BJ)": 11.53, "r²SCAN-D4": 11.48, "B2GP-PLYP-D3(BJ)": 11.66}, {"member": "e⁻ + TaO(OMe)3 → TaO(OMe)2⁺ + OCH3 + 2 e⁻", "ωB97M-V": 12.21, "PBE0-D3(BJ)": 12.01, "r²SCAN-D4": 11.99, "B2GP-PLYP-D3(BJ)": 12.18}], "agreement": {"margin": 0.05, "all methods": {"on_each_member's_sign": {"agree": 3, "disagree": 0}, "on_each_pair's_order": {"agree": 2, "disagree": 1}}, "PBE0-D3(BJ) against ωB97M-V": {"on_each_member's_sign": {"agree": 3, "disagree": 0}, "on_each_pair's_order": {"agree": 2, "disagree": 0, "too_close_to_tell": 1}, "mean_difference": -0.15, "mean_absolute_difference_as_percent_of_the_mean_size": 1.3, "mean_absolute_difference_in_changes_between_members_as_percent_of_their_mean_size": 18.5}, "r²SCAN-D4 against ωB97M-V": {"on_each_member's_sign": {"agree": 3, "disagree": 0}, "on_each_pair's_order": {"agree": 2, "disagree": 0, "too_close_to_tell": 1}, "mean_difference": -0.17, "mean_absolute_difference_as_percent_of_the_mean_size": 1.4, "mean_absolute_difference_in_changes_between_members_as_percent_of_their_mean_size": 24.1}, "B2GP-PLYP-D3(BJ) against ωB97M-V": {"on_each_member's_sign": {"agree": 3, "disagree": 0}, "on_each_pair's_order": {"agree": 2, "disagree": 0, "too_close_to_tell": 1}, "mean_difference": -0.0633, "mean_absolute_difference_as_percent_of_the_mean_size": 0.5, "mean_absolute_difference_in_changes_between_members_as_percent_of_their_mean_size": 22.2}}}, {"quantity": "the threshold at 0 K of dissociative attachment, with the electron on what remains, in eV", "methods_and_checks": ["A threshold is the least energy that an electron has to bring for the parts at rest, with no barrier or resonance calculated, and a negative one means that the step gives out energy. Single points in PySCF, in a triple-zeta basis with diffuse functions (quadruple zeta for CCSD(T)), on ωB97X-D3(BJ) structures, with a shared spin–orbit shift and, unless the value is vertical, zero-point energy. A member may never have been made. Each ion has the lowest form that any start reached. Other isomers weren't searched for, and may lie lower. Thresholds of attachment aren't checked against measurements."], "members": [{"member": "e⁻ + VO(OMe)3 → VO(OMe)2⁻ + OCH3", "ωB97M-V": 2.13, "PBE0-D3(BJ)": 2.26, "r²SCAN-D4": 2.91, "B2GP-PLYP-D3(BJ)": 3.25}, {"member": "e⁻ + NbO(OMe)3 → NbO(OMe)2⁻ + OCH3", "ωB97M-V": 3.65, "PBE0-D3(BJ)": 3.71, "r²SCAN-D4": 3.79, "B2GP-PLYP-D3(BJ)": 3.87}, {"member": "e⁻ + TaO(OMe)3 → TaO(OMe)2⁻ + OCH3", "ωB97M-V": 3.9, "PBE0-D3(BJ)": 3.89, "r²SCAN-D4": 3.96, "B2GP-PLYP-D3(BJ)": 4.06}], "agreement": {"margin": 0.05, "all methods": {"on_each_member's_sign": {"agree": 3, "disagree": 0}, "on_each_pair's_order": {"agree": 3, "disagree": 0}}, "PBE0-D3(BJ) against ωB97M-V": {"on_each_member's_sign": {"agree": 3, "disagree": 0}, "on_each_pair's_order": {"agree": 3, "disagree": 0}, "mean_difference": 0.06, "mean_absolute_difference_as_percent_of_the_mean_size": 2.1, "mean_absolute_difference_in_changes_between_members_as_percent_of_their_mean_size": 7.9}, "r²SCAN-D4 against ωB97M-V": {"on_each_member's_sign": {"agree": 3, "disagree": 0}, "on_each_pair's_order": {"agree": 3, "disagree": 0}, "mean_difference": 0.327, "mean_absolute_difference_as_percent_of_the_mean_size": 10.1, "mean_absolute_difference_in_changes_between_members_as_percent_of_their_mean_size": 40.7}, "B2GP-PLYP-D3(BJ) against ωB97M-V": {"on_each_member's_sign": {"agree": 3, "disagree": 0}, "on_each_pair's_order": {"agree": 3, "disagree": 0}, "mean_difference": 0.5, "mean_absolute_difference_as_percent_of_the_mean_size": 15.5, "mean_absolute_difference_in_changes_between_members_as_percent_of_their_mean_size": 54.2}}}]}